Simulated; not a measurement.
{"formula": "Ti2CoPd", "space_group": "P4/mmm", "property": "orbital make-up of the electronic states", "method": {"name": "r²SCAN, with Löwdin's projections of the states", "program": "our DFT code", "known_error": "In our tests on 61 crystals, our DFT code and VASP agreed within 0.05 eV on a centre and 1 point on a share nine times in ten, but another choice of orbitals often changes a share by 10 to 60% of itself, and typically moves a centre by 0.1 eV, or by 0.3 for an early metal's d and 0.7 for a metal's p."}, "notes": ["Our DFT code projects the states on free atoms' orbitals, made orthogonal by Löwdin's method, and our own script averages over energy, so counts and shares are approximate.", "A shell's centre is the mean energy of the middle 80% of its filled states, over all its element's atoms, and its marks are the means around their 10% and 90% points. Its count includes its share of the bonds, so a formally empty shell has one too.", "Energies are from the Fermi level, and states are counted down to −12 eV, or −17 for Ti 3d. A shell may have gaps between its marks, so its centre is a mean and needn't be a level. Weight in a distant band can pull a mark far out, and the centre too.", "Densities of states are of both spins, and are converged to about 5%, except beside narrow peaks and in dips. Those at the Fermi level are averaged over about 0.1 eV, so beside a steep edge they take in its tail.", "The rest of the states lies in shells that aren't named, such as most elements' outer s, or in no orbital, as between the atoms. Most metals' empty p shells aren't projected on, so their neighbours' counts and shares take in part of that weight.", "The remaining notes are on the crystal's structure and ground state.", "r²SCAN puts the magnetic metals Cr, Fe and Co too low in energy beside many of their compounds, so one that has been made can seem unstable, most of all where that element is among its competing phases.", "r²SCAN can give a metal moments that are too large, or that the real one lacks, and can choose the wrong order."], "caution": "The crystal's structure or ground state is in some doubt; see the notes after the results.", "structure": {"cell": {"a": 3.056, "c": 6.241}, "sites": [["Ti", "2g", 0, 0, 0.2328], ["Co", "1c", 0.5, 0.5, 0], ["Pd", "1d", 0.5, 0.5, 0.5]], "relaxed_in": "r²SCAN", "starting_structure": "a calculated one from the Alexandria database"}, "values": {"filled_shells": {"Ti 3d": {"electrons_per_atom": 2.9, "centre_eV": -2.27, "lower_mark_eV": -4.7, "upper_mark_eV": -0.3}, "Co 3d": {"electrons_per_atom": 7.7, "centre_eV": -2.88, "lower_mark_eV": -4.3, "upper_mark_eV": -1.6}, "Pd 4d": {"electrons_per_atom": 9.2, "centre_eV": -4.13, "lower_mark_eV": -5.2, "upper_mark_eV": -2.5}}, "states_at_the_fermi_level_per_eV_per_atom": 0.98, "mean_states_per_eV_per_atom_in_ranges_from_the_fermi_level": {"−1.5 to 0 eV": 0.59, "−0.3 to 0 eV": 0.77, "0 to 0.3 eV": 1.23, "0 to 1.5 eV": 1.52}, "shares_at_the_fermi_level_percent": {"Ti 3d": 69, "Pd 4d": 8, "Co 3d": 7, "the rest": 15}, "states_at_the_fermi_level_per_eV_per_atom_of_its_element": {"Ti 3d": 1.36, "Co 3d": 0.29, "Pd 4d": 0.32}}, "ground_state": {"method": "r²SCAN", "program": "our DFT code", "energy_above_hull_meV_per_atom": 45, "magnetic_order": "antiferromagnetic"}, "notes_on_the_results": {"notes": ["Within 1.5 eV of the Fermi level the density of states, per eV and atom and averaged over about 0.1 eV, is highest (2.21) at +1.05 eV. Within 1.5 eV of the Fermi level it is lowest (0.37) at −1.40 eV.", "The remaining notes are on the crystal's structure and ground state.", "The crystal's relaxation moved far from the starting structure."]}, "run_times": {"this_property": ["Our DFT code, r²SCAN single point with density of states (8 atoms, 432 k-points, 2,646-point k-mesh for the density of states, spin-polarised): 21 s on 16 vCPUs (AMD EPYC)."]}}